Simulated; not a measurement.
{"formula": "CaIn2Ga4", "space_group": "Cmcm", "property": "electric field gradients and quadrupole couplings", "method": {"name": "r²SCAN", "program": "dft", "known_error": "In our tests on 74 crystals, 83 quadrupole couplings of various elements lay typically 10% from the measured ones, and within 25% four times in five, though small ones can be far off."}, "notes": ["The gradients are for atoms at rest. Vzz is the tensor's principal value of largest size. A coupling is the size of eQVzz/h, for the isotope's tabulated quadrupole moment Q (Stone, IAEA, INDC(NDS)-0833, 2021). A site's number counts its element's sites in the structure's order.", "Spin–orbit coupling is left out, which can move the gradients at and beside In. In our tests it moved some heavy elements' by next to nothing, and Bi's in Bi₂Se₃ by over half."], "caution": "Some of these results are doubtful; see the notes after them.", "values": {"sites": {"Ca": {"Vzz_1e21_V_per_m2": 0.35, "asymmetry": 0.88, "isotope": "43Ca", "quadrupole_coupling_size_MHz": 0.348, "highest_NQR_line_MHz": 0.068}, "In": {"Vzz_1e21_V_per_m2": -12.8, "asymmetry": 0.48, "isotope": "115In", "quadrupole_coupling_size_MHz": 239, "highest_NQR_line_MHz": 39.1}, "Ga1": {"Vzz_1e21_V_per_m2": 6.83, "asymmetry": 0.98, "isotope": "69Ga", "quadrupole_coupling_size_MHz": 28.2, "highest_NQR_line_MHz": 16.2}, "Ga2": {"Vzz_1e21_V_per_m2": -2.07, "asymmetry": 0.17, "Vzz_axis": "at 23° to its shortest bond (to Ga)", "isotope": "69Ga", "quadrupole_coupling_size_MHz": 8.57, "highest_NQR_line_MHz": 4.31}}}, "structure": {"cell": {"a": 15.991, "b": 6.208, "c": 6.292}, "sites": [["Ca", "4c", 0, 0.2496, 0.25], ["In", "8e", 0.1768, 0, 0], ["Ga", "8e", 0.342, 0, 0], ["Ga", "8g", 0.0762, 0.7415, 0.25]], "relaxed_in": "r²SCAN", "starting_structure": "a calculated one from the Alexandria database"}, "ground_state": {"method": "r²SCAN", "program": "dft", "energy_above_hull_meV_per_atom": 27, "magnetic_order": "none"}, "notes_on_the_results": {"notes": ["By Löwdin's projections, Ga1's p orbital along the axis of Vzz holds 0.63 electrons, and the two across it 0.72 each on average; Ga2's p orbital along the axis of Vzz holds 0.79 electrons, and the two across it 0.79 each on average. These counts move charge from anions to cations, so they compare only between sites with like neighbours, and to about 0.03 electron. In our tests an imbalance of under 0.2 electron followed the gradient poorly.", "At Ca and In, a coarser mesh of k-points may change the gradient by up to a quarter, or by 0.04 × 10²¹ V/m² where it is small.", "Where the asymmetry is near 1, Vzz's sign and axis say little.", "The remaining notes are on the crystal's structure and ground state.", "The crystal's relaxation began in space group C2/c with 14 atoms in the primitive cell, and ended within 0.03 Å of the higher symmetry of space group Cmcm."]}, "run_times": {"this_property": ["r²SCAN single point with electric field gradients, 2 runs (14 atoms): 13 s (288 k-points) and 26 s (560 k-points) on 16 vCPUs (AMD EPYC).", "r²SCAN single point (14 atoms, 288 k-points): 35 s on 16 vCPUs (Intel Xeon).", "Together these used 20 vCPU-minutes."]}}